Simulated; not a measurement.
{"formula": "Au2PdGa", "space_group": "Fmmm", "property": "plasma frequency and Fermi velocity", "method": {"name": "r²SCAN", "program": "The DFT code and BoltzTraP2 26.3.1", "known_error": "In our tests on 28 metals, its plasma frequencies missed the measured ones by 13% in the median and were mostly too high, most of all in the magnets Fe and FeSn, at 1.7 and 2.6 times the measured."}, "notes": ["BoltzTraP2 interpolated the bands from 4913 irreducible k-points. The sums over the Fermi surface are at 300 K, without spin–orbit coupling. The plasma frequency is Drude's, unscreened. All electrons are taken to have one mean free path λ, which isn't calculated. Correlations that make electrons heavier are left out."], "structure": {"cell": {"a": 7.817, "b": 7.928, "c": 8.414}, "sites": [["Au", "8f", 0.25, 0.25, 0.25], ["Au", "8g", 0.1874, 0, 0], ["Pd", "8h", 0, 0.3131, 0], ["Ga", "8i", 0, 0, 0.2592]], "relaxed_in": "r²SCAN", "starting_structure": "a calculated one from the Alexandria database"}, "values": {"plasma_frequency_eV": 5.39, "rms_fermi_velocity_1e5_m_per_s": 7.8, "resistivity_times_mean_free_path_1e-16_ohm_m2": 14.0, "lowest_plasma_frequency_eV": 4.81, "highest_plasma_frequency_eV": 6.34, "resistivity_times_mean_free_path_along_best_axis_1e-16_ohm_m2": 11.0, "resistivity_times_mean_free_path_along_worst_axis_1e-16_ohm_m2": 17.2}, "ground_state": {"method": "r²SCAN", "program": "dft", "energy_above_hull_meV_per_atom": 48, "magnetic_order": "none"}, "notes_on_the_results": {"notes": ["The plasma frequency is 6.34 eV along c, 4.86 along a and 4.81 along b, with a root mean square of 5.39. On their own k-mesh, these sums have 0.30 states per eV and atom at the Fermi level.", "The resistivity times λ is 11.0 × 10⁻¹⁶ Ω m² along c, 15.2 along a and 17.2 along b, with a harmonic mean of 14.0."]}, "run_times": {"this_property": ["r²SCAN single point with band energies (8 atoms, 7×7×7 k-mesh, bands at 110 k-points): 20 s on 4 vCPUs (AMD EPYC).", "r²SCAN single point with band energies, 12 runs (8 atoms, 7×7×7 k-mesh): from 13 s (bands at 320 k-points) to 21 s (bands at 1,228 k-points) on 16 vCPUs (AMD EPYC), summing to 3.3 min.", "BoltzTraP2, band interpolation and Boltzmann transport, 4 runs (8 atoms, 4 bands): from 10 s (110 irreducible k-points) to 19 s (1,728 irreducible k-points) on 4 vCPUs (AMD EPYC), summing to 52 s.", "BoltzTraP2, band interpolation and Boltzmann transport (8 atoms, 4 bands, 4,913 irreducible k-points): 1.9 min on 32 vCPUs (AMD EPYC).", "Together these used 2.0 vCPU-hours."]}}